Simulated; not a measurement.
{"series": "Core levels of the products of the adsorption of fluorinating gases on Ge(100)-(2×1), with one OH and one H on each dimer, and every OH on the same side of the row", "what_changes": "the gas", "about": "These values are gathered from the members' own records, and the series may have further members that aren't given here. A pair of members is compared in the methods that have both. The methods disagree on it if two put it in opposite orders, each by more than any stated margin, and it's otherwise too close to tell if one is within that margin. Signs are counted likewise. A percentage is null where the mean size is within the margin. Agreement between methods doesn't show that they're right.", "quantities": [{"quantity": "F 1s binding energy from the clean face's vacuum level, in eV", "methods_and_checks": ["Plane-wave PAW DFT in VASP 6.6.1, as the difference of total energies with and without a core hole, corrected on a surface for the hole's periodic images. Each functional takes the same structure, which r²SCAN+rVV10 in our DFT code relaxed, mostly from a learned potential's proposal. Each element's binding energies are tied to one measured line, so the functionals' agreement on their size shows little, and it's their changes between members that test them. The runs have a frozen core, and on our test molecules r²SCAN's 2p shifts of Al, Si, P and S were on average 6 to 7% larger than all-electron PySCF's, by up to 0.6 eV, and some metals' were off by as large a share or more. A small shift whose initial- and final-state parts nearly cancel can be off by a larger one. A member with unlike atoms of an element gives the sort that its note names. Unless the quantity names an element, that atom can be of another element from one member to the next, as the one that binds comes first. Outside metals each face has its own zero, its vacuum level, so a change of binding energy between faces includes that of their potentials, and spectra wouldn't show it as it stands. Members can differ in their site and coverage, and their own records have the known errors."], "members": [{"member": "F2", "note": "1s of F, bonded to Ge of the surface", "r²SCAN": 689.12, "HSE06": 689.08, "PBEsol": 689.1}, {"member": "NF3", "note": "1s of F, bonded to Ge of the surface", "r²SCAN": 689.04, "HSE06": 689.0, "PBEsol": 689.02}, {"member": "ClF3", "note": "1s of F, bonded to Ge of the surface; the mean of 1 at 688.83 and 1 at 689.35 in r²SCAN", "r²SCAN": 689.09, "HSE06": 689.03, "PBEsol": 689.08}, {"member": "XeF2", "note": "1s of F, bonded to Ge of the surface; the mean of 1 at 688.96 and 1 at 689.32 in r²SCAN; its sort is unchecked against measurements", "r²SCAN": 689.14, "HSE06": 689.08, "PBEsol": 689.1}], "agreement": {"margin": 0.1, "all methods": {"on_each_member's_sign": {"agree": 4, "disagree": 0}, "on_each_pair's_order": {"agree": 0, "disagree": 0, "too_close_to_tell": 6}}, "HSE06 against r²SCAN": {"on_each_member's_sign": {"agree": 4, "disagree": 0}, "on_each_pair's_order": {"agree": 0, "disagree": 0, "too_close_to_tell": 6}, "mean_difference": -0.05, "mean_absolute_difference_as_percent_of_the_mean_size": 0.0, "mean_absolute_difference_in_changes_between_members_as_percent_of_their_mean_size": null}, "PBEsol against r²SCAN": {"on_each_member's_sign": {"agree": 4, "disagree": 0}, "on_each_pair's_order": {"agree": 0, "disagree": 0, "too_close_to_tell": 6}, "mean_difference": -0.0225, "mean_absolute_difference_as_percent_of_the_mean_size": 0.0, "mean_absolute_difference_in_changes_between_members_as_percent_of_their_mean_size": null}}}, {"quantity": "shift of the named atom's line from the free molecule's, in eV", "methods_and_checks": ["Plane-wave PAW DFT in VASP 6.6.1, as the difference of total energies with and without a core hole, corrected on a surface for the hole's periodic images. Each functional takes the same structure, which r²SCAN+rVV10 in our DFT code relaxed, mostly from a learned potential's proposal. Each element's binding energies are tied to one measured line, so the functionals' agreement on their size shows little, and it's their changes between members that test them. The runs have a frozen core, and on our test molecules r²SCAN's 2p shifts of Al, Si, P and S were on average 6 to 7% larger than all-electron PySCF's, by up to 0.6 eV, and some metals' were off by as large a share or more. A small shift whose initial- and final-state parts nearly cancel can be off by a larger one. A member with unlike atoms of an element gives the sort that its note names. Unless the quantity names an element, that atom can be of another element from one member to the next, as the one that binds comes first. Outside metals each face has its own zero, its vacuum level, so a change of binding energy between faces includes that of their potentials, and spectra wouldn't show it as it stands. Members can differ in their site and coverage, and their own records have the known errors."], "members": [{"member": "F2", "note": "1s of F, bonded to Ge of the surface; counted from free F2's F bonded to F", "r²SCAN": -7.62, "HSE06": -7.65, "PBEsol": -7.74}, {"member": "NF3", "note": "1s of F, bonded to Ge of the surface; counted from free NF3's F bonded to N", "r²SCAN": -5.76, "HSE06": -5.85, "PBEsol": -5.75}, {"member": "ClF3", "note": "1s of F, bonded to Ge of the surface; the mean of 1 at -4.33 and 1 at -3.81 in r²SCAN; counted from free ClF3's F bonded to Cl (the mean of 3 such atoms, at 693.16 eV in r²SCAN, which lie from 692.35 to 694.77)", "r²SCAN": -4.07, "HSE06": -4.08, "PBEsol": -4.09}, {"member": "XeF2", "note": "1s of F, bonded to Ge of the surface; the mean of 1 at -2.38 and 1 at -2.03 in r²SCAN; counted from free XeF2's F bonded to Xe; its sort is unchecked against measurements", "r²SCAN": -2.21, "HSE06": -2.14, "PBEsol": -2.36}], "agreement": {"margin": 0.1, "all methods": {"on_each_member's_sign": {"agree": 4, "disagree": 0}, "on_each_pair's_order": {"agree": 6, "disagree": 0}}, "HSE06 against r²SCAN": {"on_each_member's_sign": {"agree": 4, "disagree": 0}, "on_each_pair's_order": {"agree": 6, "disagree": 0}, "mean_difference": -0.015, "mean_absolute_difference_as_percent_of_the_mean_size": 1.0, "mean_absolute_difference_in_changes_between_members_as_percent_of_their_mean_size": 2.8}, "PBEsol against r²SCAN": {"on_each_member's_sign": {"agree": 4, "disagree": 0}, "on_each_pair's_order": {"agree": 6, "disagree": 0}, "mean_difference": -0.07, "mean_absolute_difference_as_percent_of_the_mean_size": 1.5, "mean_absolute_difference_in_changes_between_members_as_percent_of_their_mean_size": 3.2}}}, {"quantity": "shift from the substrate's own line, of a surface atom that the species has changed, in eV", "methods_and_checks": ["Plane-wave PAW DFT in VASP 6.6.1, as the difference of total energies with and without a core hole, corrected on a surface for the hole's periodic images. Each functional takes the same structure, which r²SCAN+rVV10 in our DFT code relaxed, mostly from a learned potential's proposal. Each element's binding energies are tied to one measured line, so the functionals' agreement on their size shows little, and it's their changes between members that test them. The runs have a frozen core, and on our test molecules r²SCAN's 2p shifts of Al, Si, P and S were on average 6 to 7% larger than all-electron PySCF's, by up to 0.6 eV, and some metals' were off by as large a share or more. A small shift whose initial- and final-state parts nearly cancel can be off by a larger one. A member with unlike atoms of an element gives the sort that its note names. Unless the quantity names an element, that atom can be of another element from one member to the next, as the one that binds comes first. Outside metals each face has its own zero, its vacuum level, so a change of binding energy between faces includes that of their potentials, and spectra wouldn't show it as it stands. Members can differ in their site and coverage, and their own records have the known errors."], "members": [{"member": "F2", "note": "3d5/2 of surface Ge bonded to O and 2 Ge, and to F of the species", "r²SCAN": 1.18, "HSE06": 1.22, "PBEsol": 1.07}, {"member": "NF3", "note": "3d5/2 of surface Ge bonded to O and 2 Ge, and to F of the species", "r²SCAN": 1.1, "HSE06": 1.15, "PBEsol": 0.99}, {"member": "ClF3", "note": "3d5/2 of surface Ge bonded to H and 2 Ge, and to F of the species", "r²SCAN": 0.72, "HSE06": 0.73, "PBEsol": 0.63}, {"member": "XeF2", "note": "3d5/2 of surface Ge bonded to O and 2 Ge, and to F of the species; its sort is unchecked against measurements", "r²SCAN": 1.32, "HSE06": 1.36, "PBEsol": 1.2}], "agreement": {"margin": 0.1, "all methods": {"on_each_member's_sign": {"agree": 4, "disagree": 0}, "on_each_pair's_order": {"agree": 5, "disagree": 0, "too_close_to_tell": 1}}, "HSE06 against r²SCAN": {"on_each_member's_sign": {"agree": 4, "disagree": 0}, "on_each_pair's_order": {"agree": 5, "disagree": 0, "too_close_to_tell": 1}, "mean_difference": 0.035, "mean_absolute_difference_as_percent_of_the_mean_size": 3.2, "mean_absolute_difference_in_changes_between_members_as_percent_of_their_mean_size": 6.4}, "PBEsol against r²SCAN": {"on_each_member's_sign": {"agree": 4, "disagree": 0}, "on_each_pair's_order": {"agree": 5, "disagree": 0, "too_close_to_tell": 1}, "mean_difference": -0.108, "mean_absolute_difference_as_percent_of_the_mean_size": 10.0, "mean_absolute_difference_in_changes_between_members_as_percent_of_their_mean_size": 4.8}}}]}